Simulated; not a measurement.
{"formula": "Ga2Sn2S5", "space_group": "Pna2_1", "property": "the gap and the moments in a hybrid functional", "method": {"name": "a hybrid functional, starting from the crystal as relaxed in r²SCAN", "program": "dft", "settings": {"hybrid": "r2SCAN0"}, "run_in": "r²SCAN0", "as_run": ["The DFT code calculated the crystal as relaxed in r²SCAN, with no atom moved, in r²SCAN0, which has 25% exact exchange at every range, with the rest of exchange and correlation from r²SCAN."], "in_general": "Bands and any moments are made self-consistent in the hybrid from the ground state's magnetic order, with atoms held and without spin–orbit coupling. The less a crystal screens, the more exact exchange it needs. In our tests against 125 nonmagnetic solids' measured gaps, HSE06 was mostly nearer where PBE0 gave under 5 eV, which averaged 0.5 too wide. PBE0 was nearer above. Beyond 6.5 eV both fell short. The DFT code gives the levels and the moments, and our own scripts find the band edges among them."}, "notes": ["The DFT code calculated the crystal as relaxed in r²SCAN, with no atom moved, in r²SCAN0, which has 25% exact exchange at every range, with the rest of exchange and correlation from r²SCAN."], "structure": {"cell": {"a": 12.554, "b": 6.328, "c": 10.973}, "sites": [["Ga", "4a", 0.1815, 0.1546, 0], ["Ga", "4a", 0.2307, 0.6471, 0.1663], ["Sn", "4a", 0.0215, 0.4469, 0.5256], ["Sn", "4a", 0.0377, 0.0496, 0.297], ["S", "4a", 0.0059, 0.1438, 0.0588], ["S", "4a", 0.0597, 0.6469, 0.2416], ["S", "4a", 0.1736, 0.9802, 0.8157], ["S", "4a", 0.2131, 0.4904, 0.6424], ["S", "4a", 0.228, 0.4956, 0.9799]], "relaxed_in": "r²SCAN", "starting_structure": "a measured one from the Crystallography Open Database"}, "values": {"band_gap_by_r²SCAN0_in_eV": 3.16}, "notes_on_the_results": {"notes": ["Band gap (r²SCAN0): 3.16 eV, indirect, from a point near k = (0, 0.16, 0) to a point near k = (0.36, 0.32, 0.02). At their nearest, the two edges' k-points lie 0.24 Å⁻¹ apart. The least direct gap is 3.22 eV, at a point near k = (0, 0.27, 0). r²SCAN's own gap is 1.98 eV, and its least direct gap is 2.06 eV. Here k is in the reciprocal axes of the conventional cell."]}, "run_times": {"this_calculation": ["r²SCAN0 single point with band energies (36 atoms, 8 k-points, bands at 7 k-points): 79 s on 32 vCPUs (AMD EPYC)."]}}